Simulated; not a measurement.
{"formula": "BaMoO4", "space_group": "I4_1/a", "property": "the optical frequencies, with the atoms that move in each", "method": {"name": "lattice dynamics at Γ, starting from the crystal as relaxed in r²SCAN", "program": "our DFT code", "run_in": "r²SCAN", "as_run": ["Our DFT code calculated the vibrations at Γ by perturbation theory in r²SCAN, for the relaxed crystal."], "in_general": "The harmonic frequencies at the zone centre of the primitive cell are calculated in the ground state's own method and magnetic order, for a metal or an insulator. They leave out the longitudinal shift, anharmonicity and the rest of the zone, so they can't show that a crystal is stable. Against 15 or more crystals' measurements, r²SCAN's and HSE06's highest frequency was typically 2 or 3% off, more if soft. Our DFT code gives the force constants, or VASP the forces on displaced atoms, from which our own scripts take them. The scripts impose the crystal's symmetry and the acoustic sum rule, and find the modes."}, "notes": ["Our DFT code calculated the vibrations at Γ by perturbation theory in r²SCAN, for the relaxed crystal."], "values": {"lowest_optical_vibration_at_Γ_in_cm⁻¹": 77, "highest_vibration_at_Γ_without_the_longitudinal_shift_in_cm⁻¹": 907}, "structure": {"origin_choice": 2, "cell": {"a": 5.615, "c": 12.761}, "sites": [["Ba", "4a", 0, 0.25, 0.125], ["Mo", "4b", 0, 0.25, 0.625], ["O", "16f", 0.1209, 0.0177, 0.7025]], "relaxed_in": "r²SCAN", "starting_structure": "a measured one from the Crystallography Open Database"}, "notes_on_the_results": {"notes": ["Optical vibrations at Γ in cm⁻¹, each with the element that has the largest share of its kinetic energy: 77 (53% Mo), 80 (×2, 67% Ba), 99 (×2, 65% O), 110 (×2, 39% Mo), 126 (53% Ba), 134 (75% Ba), 143 (×2, 53% O), 149 (100% O), 194 (×2, 83% O), 202 (100% O), 282 (86% O), 318 (×2, 82% O), 322 (100% O), 324 (100% O), 348 (92% O), 359 (×2, 88% O), 371 (97% O), 374 (100% O), 799 (×2, 78% O), 803 (81% O), 814 (×2, 78% O), 842 (78% O), 906 (100% O), 907 (100% O). In a polar crystal these are the transverse frequencies.", "Each element's frequency in cm⁻¹, if one of its atoms moved in every primitive cell, all in step, with the other atoms held, as a root mean square over sites and directions: Ba 101, Mo 406 and O 499. The root mean square of all the frequencies at Γ, with the three acoustic ones as zero, is 442 cm⁻¹."]}, "run_times": {"this_calculation": ["Our DFT code, r²SCAN DFPT Γ-point phonons with their ground state (12 atoms, 4×4×4 k-mesh): 96 s on 16 vCPUs (Intel Xeon)."]}}